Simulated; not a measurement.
{"fragment": "CH3", "formula": "CH3", "face": "HfN(100)", "about": "Part of a network of reactions for the thermal atomic layer deposition of HfN on itself. The slab was cut from the crystal at rev-vdW-DF2's lattice (a = 4.529 Å), and is 6.9 Å thick, with its lowest 50% of atoms held and Hf and N outermost. In rev-vdW-DF2 it had the lowest surface energy of 6 endings with the film's own formula, of 6 low-index faces that aren't polar, each in its smallest cell. In rev-vdW-DF2's tests of this slab with Cl, CO and an adatom, a finer k-mesh than the energies' moved an energy of adsorption by up to 0.02 eV (1.1%), a wider cell (where the site was the same) by 0.01 eV (0.6%), and more held layers by 0.07 eV (3.0%), where the percentages are of those energies' mean size. Its low work function can bring the program's warning of density in the vacuum, but 7.5 Å more vacuum moved the energies of NH₃, NH₂ and Br by at most 0.001 eV (0.1% of their binding). Vibrations are taken on a rigid slab, so by the reduced mass the stretch of a bond to one of its N, other than H's, can be a quarter or more too low.", "method": "Plane-wave PAW DFT. rev-vdW-DF2 made the structures and vibrations, from starts that learned potentials proposed, and r²SCAN+rVV10, optB88-vdW and RPBE are single points on those structures. optB88-vdW is close kin to rev-vdW-DF2, so their agreement shows little, and RPBE has no dispersion, so it binds large fragments too weakly. A star marks what is adsorbed. Each fragment is alone in its cell on a clean face, where a film that grows is crowded and rough. Energies are electronic, with no zero-point energy unless they say so. The slab is Hf40N40, with its lowest 40 atoms held, in a cell of 1.03 nm² by 22.5 Å, with a dipole correction. Its k-mesh is 2×2 shifted for structures and 3×3 for energies, which are extrapolated from a Gaussian smearing of 0.2 eV. Each energy had a search for lower electronic states. rev-vdW-DF2's also tested for a magnet, and the other methods have spin only where it found one. Free molecules and solids were relaxed in rev-vdW-DF2 too, in cells and meshes of their own, and each method has one cutoff for them and the slab. Atoms count as bonded within 1.22 times the sum of their covalent radii plus 0.1 Å, and hollows of different stacking aren't told apart. Wavenumbers are with the slab held still, so by the reduced mass the stretch of a bond to one of its atoms is too low, by up to about half where that atom is much the lighter.", "search": "The learned potential PET-MAD relaxed 32 starts, which were made by docking it at random sites. It then tried 16 changes to the lowest. Another learned potential relaxed 96 more starts. DFT relaxed 2 of the proposed structures.", "known_errors": ["Against 9 binding energies of H, O and small molecules on Ru, Rh and Ir, derived from measurements, the mean absolute error was 0.33 eV (29% of the mean size) in rev-vdW-DF2, 0.49 (43%) in r²SCAN+rVV10, 0.33 (29%) in optB88-vdW and 0.29 (25%) in RPBE. In rev-vdW-DF2, all of them were too strong. RPBE's error is mostly that of NH₃ and two alkanes, which it binds too weakly or not at all. In rev-vdW-DF2, 7 differences between them of over 0.2 eV (0.61 on average) were 25% off, and 100% had the right sign. So rev-vdW-DF2 missed our pass mark (0.2 eV and 25%, with differences under 50% off and 85% right in sign). Trends between faces are barely tested. No measured case had a halogen, a precursor or a large ligand, or was on Mo or a compound.", "A random 75 early fragments were searched again, about three times as hard and from another seed. In rev-vdW-DF2 that found a state over 0.1 eV lower (3% of a mean formation energy) in 6 of them, by at most 0.8 eV. The larger ones among them had had about 50 to 65 starts on PET-MAD, where later ones have 112."], "adsorption_energy_eV": {"reaction": "CH3(g) → CH3*", "unpaired_electrons_in_the_gas": 1, "rev-vdW-DF2": -2.48, "r²SCAN+rVV10": -2.57, "optB88-vdW": -2.55, "RPBE": -2.18, "range": "0.39 eV, 16% of their mean size (0.09 eV without RPBE)", "signs": "agree"}, "formation_energy_eV": {"reaction": "CH4(g) → CH3* + 0.5 H2(g)", "rev-vdW-DF2": -0.02, "r²SCAN+rVV10": -0.22, "optB88-vdW": -0.14, "RPBE": 0.19, "range": "0.41 eV, 288% of their mean size (0.20 eV without RPBE)", "signs": "differ, but only by RPBE's"}, "desorption": {"about": "Whole, by detailed balance with an ideal gas, assuming that every collision sticks with no barrier, on 15 sites a nm². It may react sooner. The adsorbate's atoms vibrate harmonically on a rigid slab, with imaginary modes and those under 50 cm⁻¹ raised to that, which understates the entropy of what is loosely bound.", "°C": [200, 300, 400], "rev-vdW-DF2_zero_point_change_on_adsorbing_eV": 0.1, "free_energy_of_adsorption_at_10_Pa_eV": {"rev-vdW-DF2": [-1.36, -1.14, -0.92], "r²SCAN+rVV10": [-1.44, -1.22, -1.01], "optB88-vdW": [-1.43, -1.21, -1.0], "RPBE": [-1.05, -0.84, -0.62]}, "log10_rate_constant_per_s": {"rev-vdW-DF2": [-10.1, -5.7, -2.7], "r²SCAN+rVV10": [-11.0, -6.5, -3.3], "optB88-vdW": [-10.9, -6.4, -3.2], "RPBE": [-6.9, -3.1, -0.4], "range": [4.1, 3.4, 2.9], "range_without_RPBE": [0.9, 0.8, 0.6]}}, "in_rev-vdW-DF2": {"bonded": "C to 1 Hf", "bonds_to_the_slab_Å": {"C1–Hf(s)": [2.29]}, "own_bonds_Å": {"C1–H2": 1.11, "C1–H3": 1.11, "C1–H4": 1.11}, "bader_charge_e": -0.63, "bader_charges_e": {"C1": -0.49, "H2": -0.04, "H3": -0.04, "H4": -0.05}, "work_function_eV": {"clean": 2.87, "with_it": 3.27}, "d_band_centre_of_the_bonded_atoms_when_clean_eV": 1.44, "largest_move_of_a_slab_atom_Å": 0.27, "wavenumbers_cm-1": "9 109 113 420 494 495 1133 1381 1390 2881 2941 2943", "poses_and_their_eV_above_it_on_the_structures_mesh": [["C to 1 Hf", 0.0], ["C to 1 N", 2.06]], "structure_Å": "C1 0.00 0.00 2.42; H2 -0.99 0.21 2.86; H3 0.69 0.74 2.85; H4 0.31 -0.98 2.82; Hf(s) -0.02 0.04 0.13"}, "run_times": ["a search for a fragment's poses with the learned potential PET-MAD (84 atoms): 117 s on 16 vCPUs (Intel Xeon).", "relaxations with a learned potential, and not DFT (84 atoms): 9 s on one shared H100.", "rev-vdW-DF2 relaxation of a slab, 3 runs (80 to 84 atoms): 41 to 353 s each on 16 vCPUs (AMD EPYC, Intel Xeon).", "rev-vdW-DF2 single point on a slab, with a search for lower electronic states, 3 runs (80 to 84 atoms): 29 to 457 s each on 16 vCPUs (AMD EPYC).", "r²SCAN+rVV10 single point on a slab, with a search for lower electronic states, 2 runs (80 to 84 atoms): 399 to 538 s each on 16 vCPUs (Intel Xeon).", "optB88-vdW single point on a slab, with a search for lower electronic states, 2 runs (80 to 84 atoms): 164 to 211 s each on 16 vCPUs (Intel Xeon).", "RPBE single point on a slab, with a search for lower electronic states, 2 runs (80 to 84 atoms): 51 to 251 s each on 16 vCPUs (AMD EPYC, Intel Xeon).", "rev-vdW-DF2 force constants of an adsorbate by finite differences in the DFT code (84 atoms): 448 s on 16 vCPUs (AMD EPYC)."]}